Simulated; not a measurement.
{"formula": "Rb2Mg3SnAs4", "space_group": "Cm", "property": "plasma frequency and Fermi velocity", "method": {"name": "r²SCAN+rVV10", "program": "The DFT code and BoltzTraP2 26.3.1", "known_error": "In our tests on 28 metals, its plasma frequencies missed the measured ones by 13% in the median and were mostly too high, most of all in the magnets Fe and FeSn, at 1.7 and 2.6 times the measured."}, "caution": "Some of these results are doubtful; see the notes after them.", "values": {"plasma_frequency_eV": null, "rms_fermi_velocity_1e5_m_per_s": null, "resistivity_times_mean_free_path_1e-16_ohm_m2": null}, "structure": {"cell": {"a": 18.457, "b": 4.397, "c": 7.634, "beta": 114.41}, "sites": [["Rb", "2a", 0, 0, 0], ["Rb", "2a", 0.4961, 0, 0.4916], ["Mg", "2a", 0.1791, 0, 0.5224], ["Mg", "2a", 0.293, 0, 0.9707], ["Mg", "2a", 0.6771, 0, 0.9968], ["Sn", "2a", 0.8017, 0, 0.4521], ["As", "2a", 0.1357, 0, 0.8017], ["As", "2a", 0.3503, 0, 0.6848], ["As", "2a", 0.6459, 0, 0.3092], ["As", "2a", 0.8503, 0, 0.1758]], "relaxed_in": "r²SCAN+rVV10", "starting_structure": "a calculated one, made by putting other elements into a structure from the Materials Project or the Crystallography Open Database and relaxing it with the learned potential PET-OMat"}, "ground_state": {"method": "r²SCAN+rVV10", "program": "dft", "energy_above_hull_meV_per_atom": 0, "magnetic_order": "none"}, "notes_on_the_results": {"notes": ["BoltzTraP2 interpolated the bands from 4324 irreducible k-points. The sums over the Fermi surface are at 300 K, without spin–orbit coupling. The plasma frequency is Drude's, unscreened. All electrons are taken to have one mean free path λ, which isn't calculated. Correlations that make electrons heavier are left out. The figures below failed a check, so they are only a guide, and aren't given as values.", "The plasma frequency is 0.26 eV along b, 0.19 at 3° from c and 0.06 at 3° from the normal to the bc plane, with a root mean square of 0.19. The root-mean-square velocity is 2.48 × 10⁵ m/s. On their own k-mesh, these sums have 0.006 states per eV and atom at the Fermi level.", "The resistivity times λ is 2300 × 10⁻¹⁶ Ω m² along b, 4000 at 4° from c and 22000 at 4° from the normal to the bc plane, with a harmonic mean of 4100. A product of over 999 isn't given as a value, since it is only rough, and the k-mesh's noise can make it far too low.", "With under 0.02 states per eV and atom at the Fermi level the sums are unsure, since the k-meshes may miss or misjudge such small pockets of carriers. The valence and conduction bands overlap by next to nothing, if at all, so the number of carriers depends strongly on the temperature.", "A plasma frequency under 0.2 eV may be mostly the k-mesh's noise.", "The remaining notes are on the crystal's structure and ground state.", "The ground state's bands, in r²SCAN+rVV10, touch or overlap only slightly, and that functional can close a real gap."]}, "run_times": {"this_property": ["r²SCAN+rVV10 single point with band energies, 10 runs (10 atoms, 200 k-points): from 14 s (bands at 221 k-points) to 2.9 min (bands at 2,162 k-points) on 16 vCPUs, summing to 8.7 min.", "BoltzTraP2, band interpolation and Boltzmann transport, 4 runs (10 atoms, 4 bands): from 2 s (86 irreducible k-points) to 11 s (1,566 irreducible k-points) on 4 vCPUs (AMD EPYC), summing to 18 s.", "BoltzTraP2, band interpolation and Boltzmann transport (10 atoms, 4 bands, 4,324 irreducible k-points): 45 s on 32 vCPUs (AMD EPYC).", "Together these used 2.7 vCPU-hours."]}}